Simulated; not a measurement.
{"formula": "Sn(IO3)4", "space_group": "P-1", "property": "point defect", "of": {"defect": "interstitial Sn"}, "method": {"name": "r²SCAN+rVV10 supercell at one k-point, searched from several starting structures in PBEsol, relaxed in VASP, given its energies by single points in our DFT code, corrected for its size, and set against HSE06's band edges", "program": "VASP 6.6.1 for the supercells' structures, with our DFT code for their energies, our DFT code for the band edges and the permittivity, and pydefect 0.10.1 for the correction", "known_error": "This sort of defect wasn't checked systematically, but donors' levels deeper than 0.1 eV were 0.4 eV from measured ones on average, and anion vacancies' 0.6 eV; formation energies were 0.5 eV off for Schottky and Frenkel pairs, nearly all in halides, and a like calculation of neutral oxygen vacancies was 0.8 eV off. All those tests but the oxygen vacancies' had VASP's energies for the supercells, and not our DFT code's. The cells weren't relaxed again in our DFT code, which would usually change the energies only slightly. A capture's relaxation and emission peak are more sensitive to that."}, "notes": ["Charges from +4 to 0 were calculated, in a supercell of 68 atoms whose images lie 10.3 Å apart. There, at one mean-value k-point, away from Γ, VASP relaxed 19 defect structures with PBEsol, and then, with r²SCAN+rVV10, the best at each charge that the defect held. A relaxation stops, often at its first step in the second functional, once it is predicted to gain under 4 meV more in the first or 8 meV in the second, and that gain is counted. One that runs out of steps may have up to 50 meV left. The size correction (after Kumagai and Oba) uses a static permittivity of 8.3 to 13.5 by axis.", "By these energies the crystal can't form from I₂ and O₂ at 1000 K and 1 bar (−1.06 eV for I and −1.10 eV for O), so, of the growths that its competing phases allow, the one that needs the least of those gases is taken, whether or not it is the best. These energies put the crystal 4 meV per atom above its competing phases of other formulas, which is within the functional's error, so it is taken as level with them, which narrows the chemical potentials' range or fixes them. From its element at 0 K, whatever else that would form, it costs 5.86 eV less.", "The remaining notes are on the crystal's structure and ground state.", "The gap in r²SCAN+rVV10 is typically 20 to 30% too narrow, by our tests."], "caution": "Some of these results are doubtful; see the notes after them.", "structure": {"cell": {"a": 5.054, "b": 6.196, "c": 8.338, "alpha": 88.43, "beta": 88.81, "gamma": 89.26}, "sites": [["Sn", "1a", 0, 0, 0], ["I", "2i", 0.0142, 0.2946, 0.6544], ["I", "2i", 0.4969, 0.2293, 0.2598], ["O", "2i", 0.1435, 0.2515, 0.8605], ["O", "2i", 0.1585, 0.563, 0.6209], ["O", "2i", 0.2143, 0.0563, 0.2], ["O", "2i", 0.2672, 0.1377, 0.5533], ["O", "2i", 0.3057, 0.7996, 0.9261], ["O", "2i", 0.3479, 0.4818, 0.2094]], "relaxed_in": "r²SCAN+rVV10", "starting_structure": "a measured one from the Crystallography Open Database"}, "values": {"host_band_gap_eV": 4.21, "stable_charges": [4, 2, 0], "further_charges_may_be_stable": true, "transition_levels": [{"charges": "+4/+2", "above_valence_band_eV": 1.88, "below_conduction_band_eV": 2.33}, {"charges": "+2/0", "above_valence_band_eV": 2.22, "below_conduction_band_eV": 1.99}], "formation_energy_with_fermi_level_at_valence_band_top_eV": {"+4": -2.8, "+3": -0.67, "+2": 0.96, "+1": 4.08, "0": 5.4}, "formation_energy_with_fermi_level_in_mid_gap_eV": 5.17, "growth_for_these_energies": {"chemical_potentials_from_elements_at_0_K_eV": {"Sn": -5.86}, "in_equilibrium_with": ["solid I₂O₅ from the Materials Project", "solid SnO₂ from the Materials Project"]}, "capture_of_a_carrier": {"charge_before": 3, "captures": "hole", "zero_phonon_line_eV": 2.12, "relaxation_energy_eV": 0.92, "mean_phonon_energy_meV": 60, "huang_rhys_factor": 15.2, "classical_barrier_to_nonradiative_capture_eV": 0.4, "emission_peak_if_radiative_eV": 1.21, "emission_width_at_300_K_eV": 0.61}}, "ground_state": {"method": "r²SCAN+rVV10", "program": "our DFT code", "energy_above_hull_meV_per_atom": 4, "magnetic_order": "none"}, "notes_on_the_results": {"notes": ["Aligned by the mean electrostatic potential, HSE06's valence-band top lies 0.60 eV below r²SCAN+rVV10's, and its conduction-band bottom 0.29 eV above r²SCAN+rVV10's, whose gap is 3.32 eV with the supercell's settings. These values leave out spin–orbit coupling, which narrows the ground state's gap by 0.04 eV. Unless it is said below, a deep level stays put while those edges move, so its depth changes by that edge's shift.", "The formation energies and levels are from single points in our DFT code with r²SCAN+rVV10, at the same k-point, on the structures that VASP relaxed: the perfect cell's and the defect's at charges of +4, +3, +2, +1 and 0. The elements' energies are our DFT code's too, as the chemical potentials are. The structures, the spins, the orbitals that decide which states count and the relaxation that follows a capture are VASP's. So are r²SCAN's own gap and band edges above, and the energy by which the perfect crystal traps a carrier, which therefore compares only roughly with the energies here.", "The level (+4/+2) takes more than one electron at once (negative U), and there the charge +3 lies 0.24 eV higher. The level (+2/0) takes more than one electron at once (negative U), and there the charge +1 lies 0.90 eV higher.", "At a charge of +2, it has 6 O at 2.38 to 2.50 Å. At a charge of +4, it has 6 O at 2.05 to 2.14 Å. At a charge of 0, it has 4 O at 1.93 to 2.17 Å, and one I atom has moved 1.8 Å away from it.", "At a charge of +3 the defect can capture a hole from the valence-band top, which frees 2.12 eV. The atoms then move, by 2.9 amu^½ Å in mass-weighted distance, and give 0.92 eV to phonons, so the emission peaks at 1.21 eV. Of that relaxation, 0.33 eV is the correction for the cell's size, mostly for the ions' polarisation beyond it. The motion and its forces are only those within the cell. By the forces that set off that motion, the phonons' mean energy is 60 meV, and so the Huang–Rhys factor is 15. That makes the band 0.55 eV wide at half its height in the cold, and 0.61 eV at 300 K. The two states' parabolas cross 0.40 eV up, which is the classical barrier to capture without light. Any error in HSE06's gap passes into these energies. This capture is at the level (+4/+3), 2.12 eV above the valence-band top and 2.08 eV below the conduction-band bottom. That isn't among the levels above, since the state at a charge of +3 misses being stable by 0.24 eV where it comes nearest. In that state, with one unpaired electron and 36% of the atoms' spin on one Sn, it has 6 O at 2.17 to 2.24 Å. Stiff modes rule the phonons' mean energy, so the Huang–Rhys factor is a lower bound. The hole is taken from its band's edge, though by this method it first traps itself in this crystal, by 0.45 eV, which would lower the zero-phonon line by as much. In our tests in GaN, this method's emission peaks were 0.15 to 0.9 eV too low.", "At a charge of +4 and +2 at least one starting structure didn't settle, or rearranged the whole cell, and is left out. No run was made at a negative charge, since the search stops where PBEsol shows no level of the defect's own for more electrons, so such a state isn't ruled out.", "With the Fermi level less than 0.70 eV above the valence-band top its energy is below zero, so it would form until it had pushed the Fermi level back.", "The size correction reaches 3.9 eV, so the energy at a charge of +4 and +3 is less sure. Each charge's spin was chosen at a k-point that splits degenerate levels, and in PBEsol unless another came close there, so a higher one may be the true one. Only its likeliest places were calculated, so a lower one may have been missed. Only the nearest neighbours are listed, so longer bonds may be left out. HSE06 often makes so wide a gap too narrow, by a few tenths of an eV or, in the widest, by over 2 eV, so levels may lie further from one edge or both than is given, and one just inside the true gap may be missed. The edges' error also passes into the formation energies of charged states, and of those with a shallow or localised carrier."]}, "run_times": {"this_property": ["Our DFT code, r²SCAN single point (17 atoms, 36 k-points): 15 s on 4 vCPUs (AMD EPYC).", "Our DFT code, r²SCAN single point (17 atoms, 144 k-points): 12 s on 16 vCPUs (AMD EPYC).", "Our DFT code, r²SCAN single point with band energies, 3 runs (17 atoms, 36 k-points): from 8 s (bands at 30 k-points) to 17 s (bands at 131 k-points) on 16 vCPUs (AMD EPYC), summing to 35 s.", "Our DFT code, HSE06 single point with band energies (17 atoms, 24 k-points, bands at 5 k-points): 77 s on 16 vCPUs (AMD EPYC).", "Our DFT code, r²SCAN single point with band energies (17 atoms, 72 k-points, bands at 4 k-points): 8 s on 16 vCPUs (AMD EPYC).", "Our DFT code, r²SCAN DFPT Γ-point phonons, permittivity and Born charges with their ground state (17 atoms, 36 k-points, further k-points of its own for the field's response): 36 s on 16 vCPUs (AMD EPYC).", "pydefect, finite-size charge corrections, 22 runs: 2 to 4 s each on 4 vCPUs, summing to 50 s.", "Our DFT code, r²SCAN+rVV10 single point, 6 runs (1 k-point): from 51 s to 2.2 min (both of those: 69 atoms, spin-polarised, charged cell) on 4 vCPUs (Intel Xeon), summing to 7.3 min.", "Our DFT code, r²SCAN+rVV10 single point with band energies (17 atoms, 72 k-points, bands at 4 k-points): 79 s on 4 vCPUs (Intel Xeon).", "Its runs, timed or not, include those on the perfect crystal, and any on an element, but not those behind its hull of competing phases."]}}